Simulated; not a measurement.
{"formula": "Gd2MoTiO7", "space_group": "I4_1/a", "property": "random alloy", "of": {"alloy": "Gd2(Mo1-xTix)2O7", "x": 0.5}, "method": {"name": "r²SCAN+U (U = 1.4 eV on Ti and 2.7 eV on Mo) on a special quasirandom cell of 88 atoms, at 0 K and without the entropy of mixing; the gap is HSE06's without spin–orbit coupling, from that cell's highest filled level to its lowest empty one", "program": "The DFT code, and icet 4.0 for the arrangement", "known_error": "In our one test on a magnet of a 4d or 5d metal HSE06's gap was about 2 eV wider than the measured one, and in 44 magnetic insulators of 3d metals it missed by 0.7 eV on average."}, "notes": ["The gap is that of one small arrangement, whose outermost levels may lie on a few atoms, so it can differ in a larger cell.", "r²SCAN+U can choose the wrong magnetic order for an end member, or give one to a crystal that really has none.", "The distances are means over each shared site's 6 nearest atoms.", "The formation energy is relative to ferromagnetic hcp Gd, Ti's fitted energy, Mo's fitted energy and O₂'s fitted energy."], "caution": "Some of these results are doubtful; see the notes after them.", "structure": {"origin_choice": 2, "cell": {"a": 7.275, "c": 10.283}, "sites": [["Gd", "8c", 0, 0, 0], [{"Mo": 0.5, "Ti": 0.5}, "8d", 0, 0, 0.5], ["O", "4a", 0, 0.25, 0.125], ["O", "8e", 0, 0.25, 0.4179], ["O", "16f", 0.2062, 0.0429, 0.6265]], "relaxed_in": "r²SCAN+U", "starting_structure": "one between the relaxed Gd2Mo2O7 and Gd2Ti2O7, both begun in the structure of Gd2Mo2O7, which is a calculated one from the Materials Project"}, "values": {"band_gap_eV": 1.45, "mixing_energy_meV_per_atom": 6.5, "interaction_parameter_eV_per_shared_site": 0.144, "formation_energy_eV_per_atom": -3.26, "net_spin_moment_μB_per_atom": null, "mean_sizes_of_spin_moments_in_atomic_spheres_μB": {"Gd": 6.83, "Mo": 1.12}, "density_g_per_cm3": 6.96, "volume_Å3_per_atom": 12.37, "volume_above_vegards_law_percent": 0.1, "mean_nearest_neighbour_distances_Å": {"Mo–O": 2.04, "Ti–O": 1.97}}, "ground_state": {"method": "r²SCAN+U", "program": "dft", "energy_above_hull_meV_per_atom": 7}, "notes_on_the_results": {"notes": ["By a learned potential, Gd2Ti2O7 would distort in this structure and gain 2 meV per atom. Its energy and volume leave that out, while the alloy's cell was free to distort, so the mixing energy may be too low, and the departure from Vegard's law may be the distortion's.", "The cell's spins were started in the antiferromagnetic order that was found for Gd2Ti2O7, with its ions' orbitals filled as in the end members. Another cell, which was started in Gd2Mo2O7's order, gave a mixing energy of 6.6 meV per atom, at x = 0.5. No other start was tried, so a lower state may exist, and a real alloy's spins may be disordered. The mixing energy is taken from each end member's own lowest state, which for Gd2Mo2O7 is ferromagnetic.", "Gd2Ti2O7 has no spin on some or all of the sites of Mo, whose spins were started all parallel, which needn't be their own order.", "The structure is the supercell's average, in Gd2Mo2O7's symmetry, and the atoms lie up to 0.14 Å from its sites. A learned potential took the relaxation's first steps, and DFT finished it.", "The cell's net moment of 0.18 μB per atom doesn't count as a value, since it may depend on this one arrangement, and on how its spins were started."]}, "run_times": {"this_property": ["r²SCAN+U single point (22 atoms, 4×4×4 k-mesh, spin-polarised): 35 s on 4 vCPUs (AMD EPYC).", "r²SCAN+U search for the lowest filling of the orbitals, 3 runs (22 atoms, 2×2×2 k-mesh, spin-polarised, light settings): 20 s to 5.3 min each on 4 vCPUs (AMD EPYC), summing to 8.0 min.", "r²SCAN+U single point, 9 runs (22 atoms, spin-polarised): from 11 s (4×4×4 k-mesh, light settings) to 26 s (4×4×4 k-mesh) on 4 vCPUs (AMD EPYC), summing to 2.5 min.", "r²SCAN+U single point, 13 runs (spin-polarised): from 14 s (22 atoms, 4×4×4 k-mesh, light settings) to 39 s (44 atoms, 32 k-points, light settings) on 16 vCPUs (AMD EPYC), summing to 4.1 min.", "r²SCAN+U relaxation, 5 runs (22 atoms, spin-polarised): from 16 s (4×4×4 k-mesh, 3 steps) to 36 s (5×5×5 k-mesh, 5 steps) on 16 vCPUs (AMD EPYC), summing to 1.9 min.", "r²SCAN+U single point with band energies, 2 runs (22 atoms, 5×5×5 k-mesh, spin-polarised): 17 s (bands at 29 k-points) and 29 s (bands at 82 k-points) on 16 vCPUs (AMD EPYC).", "The learned potential PET-OMat, first guess at the structure, which DFT may not use (22 atoms): 9 s on 4 vCPUs (AMD EPYC).", "r²SCAN+U single point, 3 runs (22 atoms, spin-polarised): from 13 s (4×4×4 k-mesh, light settings) to 26 s (4×4×4 k-mesh) on 4 vCPUs (AMD EPYC), summing to 55 s.", "r²SCAN+U single point, 9 runs (spin-polarised): from 8 s (22 atoms, 4×4×4 k-mesh, light settings) to 25 min (88 atoms, 45 k-points) on 16 vCPUs, summing to 37 min.", "r²SCAN+U relaxation, 8 runs (spin-polarised): from 10 s (22 atoms, 5×5×5 k-mesh, 2 steps) to 15 min (88 atoms, 3×3×3 k-mesh, 7 steps) on 16 vCPUs, summing to 29 min.", "r²SCAN+U single point with band energies, 4 runs (spin-polarised): from 24 s (22 atoms, 5×5×5 k-mesh, bands at 63 k-points) to 11 min (88 atoms, 45 k-points, bands at 38 k-points) on 16 vCPUs, summing to 21 min.", "The learned potential PET-OMat, relaxations of the shaken end members, with the choice of their supercell (88 atoms): 1.7 min on 4 vCPUs (AMD EPYC).", "icet and the learned potential PET-OMat, search for a special quasirandom structure, and its relaxation to start DFT from (88 atoms): 85 s on 4 vCPUs (AMD EPYC).", "HSE06 single point with band energies, 2 runs (88 atoms, 8 k-points, bands at 1 k-point, spin-polarised): 5.4 to 7.7 min each on 32 vCPUs.", "PBEsol+U single point, 2 runs (88 atoms, 4 k-points, spin-polarised): 34 to 42 s each on 16 vCPUs.", "PBEsol+U search for the lowest filling of the orbitals (88 atoms, 4 k-points, spin-polarised, light settings): 17 min on 16 vCPUs (Intel Xeon).", "Together these used 38 vCPU-hours.", "Its runs, timed or not, include those on its pure end members."]}}